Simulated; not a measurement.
{"formula": "Sr2GaSbSe5", "space_group": "Cmc2_1", "property": "orbital make-up of the electronic states", "method": {"name": "r²SCAN+rVV10, with Löwdin's projections of the states", "program": "our DFT code", "known_error": "In our tests on 61 crystals, our DFT code and VASP agreed within 0.05 eV on a centre and 1 point on a share nine times in ten, but another choice of orbitals often changes a share by 10 to 60% of itself, and typically moves a centre by 0.1 eV, or by 0.3 for an early metal's d and 0.7 for a metal's p."}, "notes": ["Our DFT code projects the states on free atoms' orbitals, made orthogonal by Löwdin's method, and our own script averages over energy, so counts and shares are approximate.", "A shell's centre is the mean energy of the middle 80% of its filled states, over all its element's atoms, and its marks are the means around their 10% and 90% points. Its count includes its share of the bonds, so a formally empty shell has one too.", "Energies are from the valence-band top, and states are counted down to −17 eV. A shell may have gaps between its marks, so its centre is a mean and needn't be a level. Weight in a distant band can pull a mark far out, and the centre too.", "The shares of the highest filled and the lowest empty state are means over any states that are degenerate with them. Those within 0.3 eV can differ, since a flatter band nearby can outweigh that state.", "The rest of the states lies in shells that aren't named, such as most elements' outer s, or in no orbital, as between the atoms. Most metals' empty p shells aren't projected on, so their neighbours' counts and shares take in part of that weight.", "The empty d shell of Sr is projected on for the shares, and not for the counts.", "The d shell of Sr is wide enough to take in part of the neighbours' states, so its weight in the filled states can be too high.", "These states are calculated without spin–orbit coupling, which would split Sb 5p and Se 4p.", "The remaining notes are on the crystal's structure and ground state.", "Without spin–orbit coupling, a narrow gap in r²SCAN+rVV10 of a compound of Sb, Te, Hg or Tl can be too wide as well as too narrow."], "values": {"filled_shells": {"Ga 4s": {"electrons_per_atom": 1.1, "centre_eV": -7.43, "lower_mark_eV": -13.5, "upper_mark_eV": -4.8}, "Ga 4p": {"electrons_per_atom": 1.8, "centre_eV": null, "lower_mark_eV": null, "upper_mark_eV": -2.1}, "Sb 5s": {"electrons_per_atom": 1.9, "centre_eV": -8.17, "lower_mark_eV": -12.8, "upper_mark_eV": -0.7}, "Sb 5p": {"electrons_per_atom": 2.4, "centre_eV": null, "lower_mark_eV": null, "upper_mark_eV": -2.2}, "Se 4p": {"electrons_per_atom": 4.8, "centre_eV": -2.46, "lower_mark_eV": -4.8, "upper_mark_eV": -1.1}}, "shares_within_0.3_eV_of_the_valence_band_top_percent": {"Se 4p": 71, "Sb 5s": 16, "Sr 4d": 4, "Sb 5p": 4, "Ga 4p": 1, "the rest": 3}, "shares_within_0.3_eV_of_the_conduction_band_bottom_percent": {"Ga 4s": 31, "Se 4p": 25, "Ga 4p": 14, "Sb 5p": 10, "Sr 4d": 4, "the rest": 16}, "shares_of_the_highest_filled_state_percent": {"Se 4p": 71, "Sb 5s": 17, "Sb 5p": 4, "Sr 4d": 3, "Ga 4p": 2, "the rest": 2}, "shares_of_the_lowest_empty_state_percent": {"Ga 4s": 36, "Se 4p": 22, "Ga 4p": 14, "Sb 5p": 7, "Sr 4d": 4, "the rest": 17}}, "structure": {"cell": {"a": 4.092, "b": 18.335, "c": 12.836}, "sites": [["Sr", "4a", 0, 0.1137, 0], ["Sr", "4a", 0, 0.1254, 0.3597], ["Ga", "4a", 0, 0.4445, 0.2582], ["Sb", "4a", 0, 0.2075, 0.655], ["Se", "4a", 0, 0.0323, 0.6548], ["Se", "4a", 0, 0.2863, 0.0054], ["Se", "4a", 0, 0.3176, 0.3183], ["Se", "4a", 0, 0.3506, 0.6782], ["Se", "4a", 0, 0.4943, 0.9204]], "relaxed_in": "r²SCAN+rVV10", "starting_structure": "a calculated one from the Alexandria database"}, "ground_state": {"method": "r²SCAN+rVV10", "program": "our DFT code", "energy_above_hull_meV_per_atom": 9, "magnetic_order": "none"}, "notes_on_the_results": {"notes": ["Part of Ga 4p lies far down, among the s bands, which pull its lower mark down to −12.9 eV, and can pull its centre too, which comes out at −6.03 eV, so neither is given as a value.", "Part of Sb 5p lies far down, among the s bands, which pull its lower mark down to −11.0 eV, and can pull its centre too, which comes out at −4.38 eV, so neither is given as a value."]}, "run_times": {"this_property": ["Our DFT code, r²SCAN+rVV10 single point with density of states, 2 runs (18 atoms, 192 k-points, 980-point k-mesh for the density of states): 3.1 to 4.0 min each on 16 vCPUs (AMD EPYC).", "Of these, the runs added for the analysis of the shells (methods run: r²SCAN+rVV10) used 49 vCPU-minutes.", "Of these, the runs added for the analysis of the band edges (methods run: r²SCAN+rVV10) used 64 vCPU-minutes.", "A calculation may also rest on runs that weren't added for it."]}}